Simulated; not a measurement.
{"material": "amorphous As₂₆Ge₂₁Te₄₃Se₁₀", "family": "infrared chalcogenide glasses", "design": {"base": "Te", "second": "Ge", "second_percent": 21, "third": "As", "third_percent": 26, "fourth": "Se", "fourth_percent": 10}, "nominal_atomic_percent": {"As": 26.0, "Ge": 21.0, "Se": 10.0, "Te": 43.0}, "method": "A learned potential (a NEP) cooled 6 melts of about 100 atoms (starting temperature 1200 K) at 0.7 K/ps, under 0.3 GPa, and another, PET-MAD, annealed them. r²SCAN+rVV10 then relaxed each glass's atoms and volume at 0 K. The melts were cooled under a load, which was chosen to bring six trial glasses near their measured densities. So fast a quench leaves more disorder than a real glass has, and the composition may really crystallise or unmix. The cells were relaxed in r²SCAN+rVV10 at one k-point, without spin, first by VASP and then more tightly by our DFT code, which moved a cell's atoms by up to 0.17 Å. The density, the neighbours, the spectrum and HSE06's levels are our DFT code's, of the cells as it left them. The moduli, the formation energy and any dielectric constant are VASP's, of the cells as VASP had left them. A cell counts as relaxed if no force is over 0.15 eV/Å. A learned potential proposes how the ions follow a strain or a field, and directions in which it slides are pinned. That can leave one cell's modulus a fifth too high. The moduli are Voigt's averages, an upper bound. Neighbours are counted within 0.4 Å of the sum of their covalent radii but not across four-membered rings, and their means are over the atoms. The mean bond length averages each kind of bond's median. The formation energy is from the elements' crystals and molecules, whose runs had their own cutoff and k-meshes, with no correction. The electrons' responses are plain r²SCAN's. The spectrum is our DFT code's, of independent electrons on a 2×2×2 mesh, with the empty bands raised by HSE06's shift. Tauc's line is fitted where α is 100,000 to 400,000 per cm. The index is at 1550 nm, from that spectrum alone. The index leaves out the defects' absorption, below the Tauc gap or under 0.25 eV in r²SCAN. From that cut up to the foot of the range of Tauc's fit, or to 0.2 eV above the cut if that is higher, ε₂ is capped by a curve of Tauc's form, (1 − cut/E)², which is scaled to meet the spectrum there, so that ε₂ falls to zero with no step. That shape is a choice. The index's standard error holds the cut and the cap still. A nearly gapless cell's index can be a fifth from the others'. In plain r²SCAN the mean gap of the cells is 0.52 eV at Γ, but 0.36 eV on the spectrum's mesh, so a gap at Γ can overstate a cell's band gap.", "check_against_measurements": {"summary": "Against measurements on chalcogenide films and glasses, this method's mean error, and its root-mean-square error in a change, were: density 3% low and 4% (32 cases, and 1 with no value); Young's modulus 14% low and 20% (32 cases); index 7% high and 11% (18 cases); dielectric constant κ 4% high and 24% (8 cases, and 2 with no value); Tauc gap 22% low and 29% (27 cases). Over amorphous materials of all sorts, they were 1% high and 2% for 50 bond lengths, and 1% high and 13% for 53 coordination numbers. Between like materials the Tauc gap did no better than predicting no change. There were too few cases to judge dielectric constant κ. No formation energy or thermal conductivity was compared. The check didn't have the cap on the spectrum, or our DFT code's relaxation, spectra and levels, so the errors with those are untested.", "properties": {"density": {"bar": "met", "least_change_taken_as_resolved": "10%"}, "Young's modulus": {"bar": "missed, with an error in a change of 20%, against a bar of 13% and 44% for predicting no change", "least_change_taken_as_resolved": "22%"}, "refractive index": {"bar": "missed, with an error in a change of 11%, against a bar of 3.5% and 22% for predicting no change", "least_change_taken_as_resolved": "13%"}, "mean bond length": {"bar": "missed, with an error in a change of 2.7% among films, against a bar of 2% and 22% for predicting no change", "least_change_taken_as_resolved": "4%"}, "mean coordination number": {"bar": "missed, with an error in a change of 13% (15% among films), against a bar of 10% and 69% for predicting no change", "least_change_taken_as_resolved": "17%"}}, "failed": {"Tauc gap, between like materials": "an error in a change of 29%, against a bar of 9% and 24% for predicting no change"}}, "density_g_per_cm3": {"mean": 5.179, "standard_error": 0.019, "cells": 6}, "youngs_modulus_gpa": null, "refractive_index": {"mean": 3.818, "standard_error": 0.04, "cells": 6}, "static_dielectric_constant": {"mean": 18.212, "standard_error": 0.214, "cells": 2}, "tauc_gap_ev": {"mean": 0.799, "standard_error": 0.032, "cells": 6}, "mean_coordination": {"mean": 2.697, "standard_error": 0.006, "cells": 6}, "mean_bond_length_angstrom": {"mean": 2.576, "standard_error": 0.002, "cells": 6}, "formation_energy_ev_per_atom": {"mean": 0.041, "standard_error": 0.003, "cells": 6}, "reuss_lower_bound_on_youngs_modulus_gpa": null, "neighbours": {"As": {"As": {"number": 1.09, "median_distance_angstrom": 2.501}, "Ge": {"number": 0.577, "median_distance_angstrom": 2.478}, "Se": {"number": 0.128, "median_distance_angstrom": 2.421}, "Te": {"number": 1.231, "median_distance_angstrom": 2.644}}, "Ge": {"As": {"number": 0.714, "median_distance_angstrom": 2.478}, "Ge": {"number": 0.159, "median_distance_angstrom": 2.516}, "Se": {"number": 0.81, "median_distance_angstrom": 2.397}, "Te": {"number": 2.127, "median_distance_angstrom": 2.63}}, "Se": {"As": {"number": 0.333, "median_distance_angstrom": 2.421}, "Ge": {"number": 1.7, "median_distance_angstrom": 2.397}}, "Te": {"As": {"number": 0.744, "median_distance_angstrom": 2.644}, "Ge": {"number": 1.039, "median_distance_angstrom": 2.63}, "Te": {"number": 0.318, "median_distance_angstrom": 2.806}}}, "spectrum": {"note": "Near and below the gap it includes the defect states that so fast a quench leaves. There one cell's transition can dominate, and so coarse a mesh can exaggerate it.", "photon_energy_ev": [0.3, 0.8, 1.3, 1.8, 2.3, 2.8, 3.3, 3.8], "epsilon_2": [0.0, 2.041, 4.797, 9.225, 11.98, 12.754, 12.824, 12.486]}, "each_cells_hse06_gap_between_levels_at_gamma_ev": [0.437, 0.892, 0.874, 0.427, 1.078, 0.864], "hse06_shift_of_the_spectrum_ev": 0.337, "each_cells_refractive_index": [3.887, 3.882, 3.8, 3.929, 3.681, 3.724], "notes_on_the_results": {"why_null": "Values of youngs_modulus_gpa and reuss_lower_bound_on_youngs_modulus_gpa that aren't known to be sound are left out.", "remarks": ["Cell 1 gave no response to a field. As VASP had left it, its gap in r²SCAN is under 0.25 eV, which is too narrow for a finite field.", "Cell 4 gave no response to a field. As VASP had left it, its gap in r²SCAN is under 0.25 eV, which is too narrow for a finite field.", "HSE06's highest filled and lowest empty levels at Γ may be a defect's.", "HSE06's shift is how much further apart it puts the six levels on each side of the gap, on average, than r²SCAN does.", "Tauc's line is fitted to the cells' mean r²SCAN spectrum of independent electrons, raised by HSE06's shift, where α is 100,000 to 400,000 cm⁻¹.", "The cells that have a spectrum have a mean density of 5.179 g/cm³.", "These cells' mean spectrum absorbs at the index's wavelength (α is about 20,000 cm⁻¹, before any cap), so that figure is the real part.", "The index depends on the place and the shape of its cut. With a linear ramp from 0.2 eV below the cut to 0.2 eV above it, in place of the cap, it would be 3.917."]}, "run_times": ["melt and quench on a learned NEP in LAMMPS, and an anneal on PET-MAD-S 1.6, 6 runs (100 atoms): 821 to 1,142 s each on 4 vCPUs (AMD EPYC).", "r²SCAN+rVV10 relaxation in our DFT code, 6 runs (100 atoms): 83 to 187 s each on 8 vCPUs (AMD EPYC, Intel Xeon).", "r²SCAN optical spectrum and HSE06 levels in our DFT code, 6 runs (100 atoms): 128 to 213 s each on 16 vCPUs (AMD EPYC, Intel Xeon)."]}